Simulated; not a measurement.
{"formula": "RbFeScF6", "space_group": "C2", "property": "relaxed structure and formation energy", "method": {"name": "r²SCAN+U (U = 2.5 eV on Fe)", "program": "dft", "known_error": "On oxides and halides with a U in our tests, it missed measured formation enthalpies by 0.03 eV per atom and volumes by 1% on average. Its competing phases and elements may have used any of our builds. Put on one zero, their energies agreed within 0.13 meV per atom in nine of ten, but about one magnetic run in fifty ended in another state."}, "notes": ["A learned potential took the relaxation's first steps, and DFT finished it. No distortion of lower symmetry was looked for, except any that an order of spins or orbitals brings, so the crystal may be unstable against one.", "The hull is built from a list of measured and predicted phases of these elements, in the same method. Most of those were relaxed by a learned potential and then loosely by DFT, which in a few left the potential's cell as it was.", "The energies of the metals with a U, and of O₂, F₂ and Cl₂, each have a shift that is fitted to measured formation enthalpies.", "In our tests on fluorides of Cr and Co, the method favoured the metal's higher valence by about 0.2 eV per metal atom, which bears on the energy above the hull.", "A label such as F1 counts that element's sites, in the structure's order.", "The formation energy is relative to bcc Rb, Fe's fitted energy, hcp Sc (ferromagnetic in r²SCAN, unlike the real metal; the moments lower that metal by about 40 meV per Sc atom) and F₂'s fitted energy.", "Our list of phases has no other structure of this formula, so none was compared.", "In our tests on five chlorides and bromides, the gap in r²SCAN with a U was up to 1.5 eV too narrow. We have tested no fluoride, whose gap may be several eV too narrow.", "r²SCAN+U can choose the wrong magnetic order, or give one to a crystal that really has none.", "With a U, an order of the d orbitals can distort a crystal far more than it really does."], "caution": "Some of these results are doubtful; see the notes after them.", "values": {"formation_energy_eV_per_atom": -3.416, "energy_above_hull_meV_per_atom": 46, "band_gap_eV": 3.45, "gap_is_direct": true, "least_direct_gap_eV": 3.45, "density_g_per_cm3": 3.14, "volume_Å3_per_atom": 17.63, "magnetic_order": "ferromagnetic", "kind_of_order_is_decided_in_this_method": false, "net_moment_μB_per_formula_unit": 4.0, "dimensions_of_bonding": 3, "is_polar": true, "nearest_neighbours_Å": {"Sc–F": 2.01, "Fe–F": 2.07, "Rb–F": 2.82}, "neighbours": {"Rb": "6 F (2 at 2.82 and 4 at 2.83 Å) [RbF₆ octahedron, angles 80 to 100°]", "Fe": "6 F (4 at 2.07 and 2 at 2.12 Å) [FeF₆ octahedron, angles 76 to 99°]", "Sc": "6 F (2 at 2.01 and 4 at 2.03 Å) [ScF₆ octahedron, angles 77 to 98°]", "F1": "1 Sc at 2.03 Å, 1 Fe at 2.07 Å (Sc–F–Fe 103°) and 1 Rb at 2.83 Å", "F2": "1 Sc at 2.01 Å, 1 Fe at 2.12 Å (Sc–F–Fe 101°) and 1 Rb at 2.83 Å", "F3": "1 Sc at 2.03 Å, 1 Fe at 2.07 Å (Sc–F–Fe 102°) and 1 Rb at 2.82 Å"}, "shortest_distances_of_other_pairs_Å": {"Fe–Sc": 3.19}, "lowest_mixture_of_other_formulas": [{"formula": "RbSc2F7", "space_group": "Cmmm", "share_of_atoms": 0.556, "formation_energy_eV_per_atom": -4.078, "structure_is_by_analogy": true}, {"formula": "RbFeF3", "space_group": "I4/mcm", "share_of_atoms": 0.278, "formation_energy_eV_per_atom": -2.786, "structure_is_by_analogy": true}, {"formula": "FeF2", "space_group": "P4_2/mnm", "share_of_atoms": 0.167, "formation_energy_eV_per_atom": -2.537, "structure_is_from": "the Materials Project"}], "energy_above_that_mixture_meV_per_atom": 46}, "structure": {"cell": {"a": 5.506, "b": 9.675, "c": 5.957, "beta": 90.02}, "sites": [["Rb", "2a", 0, 0, 0], ["Fe", "2b", 0, 0.3344, 0.5], ["Sc", "2b", 0, 0.6669, 0.5], ["F", "4c", 0.1136, 0.5027, 0.3143], ["F", "4c", 0.181, 0.8029, 0.3078], ["F", "4c", 0.1903, 0.1868, 0.3188]], "relaxed_in": "r²SCAN+U (U = 2.5 eV on Fe)", "before_relaxation": {"source": "a calculated one from the Alexandria database", "space_group": "P312", "cell": {"a": 5.627, "c": 5.984}, "sites": [["Rb", "1a", 0, 0, 0], ["Fe", "1d", "1/3", "2/3", 0.5], ["Sc", "1f", "2/3", "1/3", 0.5], ["F", "6l", 0.3889, 0.009, 0.6875]]}}, "notes_on_the_results": {"notes": ["The lowest orders that were compared lie within 1 meV per magnetic atom of each other, so in this method the crystal would order only below about 10 K, if at all, unless other pairs of spins couple more strongly.", "The crystal's relaxation began in space group P312 with 9 atoms in the primitive cell, and didn't keep that symmetry.", "Through its 6 F, Fe shares edges with 3 Sc. Through its 6 F, Sc shares edges with 3 Fe. That count leaves out Rb.", "The magnetic order is undecided, since the lowest states are too close to rank with confidence.", "Occupations of the d shells' natural orbitals, out of 1 for each spin, with U = 2.5 eV on Fe: Fe, majority 1.00 × 5 and minority 1.00, 0.08, 0.07, 0.03 × 2.", "The electrons with a U may settle in several states, and this is the lowest that a search found in this cell. The orbitals with a U have less symmetry than the starting structure, and the atoms were free to follow.", "The band gap is direct, at Γ. Both edges of the gap belong to the minority spin. The valence bands are as high at the zone-boundary point k = (0, 1, 0), to within 0.01 eV. Here k is in the reciprocal axes of the conventional cell."]}, "run_times": {"relaxation_and_ground_state": ["The learned potential PET-OMat, first guess at the structure, which DFT may not use (9 atoms): 8 s on 4 vCPUs (AMD EPYC).", "r²SCAN+U single point, 2 runs (9 atoms, spin-polarised): 27 s (4×4×4 k-mesh) and 47 s (60 k-points) on 4 vCPUs (Intel Xeon).", "r²SCAN+U search for the lowest filling of the orbitals, 3 runs (9 atoms, 3×3×3 k-mesh, spin-polarised, light settings): 41 s to 2.3 min each on 4 vCPUs (Intel Xeon), summing to 4.7 min.", "r²SCAN+U single point, 11 runs: from 23 s (9 atoms, 60 k-points, light settings) to 85 s (18 atoms, 32 k-points, spin-polarised, light settings) on 4 vCPUs (Intel Xeon), summing to 7.1 min.", "r²SCAN+U single point, 2 runs (18 atoms, 32 k-points, spin-polarised, light settings): 8 to 14 s each on 16 vCPUs.", "r²SCAN+U relaxation (9 atoms, 4×4×4 k-mesh, spin-polarised, 6 steps): 43 s on 4 vCPUs (Intel Xeon).", "r²SCAN+U relaxation, 4 runs (spin-polarised): from 25 s (9 atoms, 60 k-points, 5 steps) to 45 s (9 atoms, 60 k-points, 8 steps) on 16 vCPUs (Intel Xeon), summing to 2.3 min.", "r²SCAN+U single point with band energies, 2 runs (9 atoms, 240 k-points, spin-polarised): 15 s (bands at 10 k-points) and 50 s (bands at 110 k-points) on 16 vCPUs (Intel Xeon).", "Together these used 1.9 vCPU-hours."]}}